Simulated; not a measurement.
{"formula": "Sn2Ta2O7", "space_group": "Fd-3m", "property": "the gap in a hybrid that is tuned to an exact condition in this crystal", "method": {"name": "an optimally tuned hybrid, starting from the crystal as relaxed in r²SCAN", "program": "Our DFT code; Quantum ESPRESSO 7.5 and the patched development version 8.0dev_s227 for the tuning; Wannier90 4.0.3", "run_in": "an optimally tuned hybrid with spin–orbit coupling", "in_general": "It is a PBE-based variant of Wing et al.'s hybrid (arXiv:2012.03278). Exact exchange has a share 1/ε∞ at long range. At short range it is tuned until removing an electron from a valence Wannier function costs its level's depth. Elements beyond Ni bring spin–orbit coupling. On 16 simple solids' measured cells, ours missed measured gaps by 0.13 eV on average, 0.4 at worst, allowing for omitted zero-point motion. Quantum ESPRESSO gives the energies, Wannier90 the function, pydefect the images' term and our DFT code the bands. Our own scripts find the share and the function's level and spread, and take spin–orbit coupling and off-mesh edges from a simpler hybrid.", "caveats": ["With r²SCAN's permittivity in place of a hybrid's, this version's gaps lay 0.1 eV under the published method's on average in 16 solids, and 0.3 eV under at most."]}, "notes": ["The crystal as relaxed in r²SCAN was calculated, with no atom moved, in a hybrid based on PBE whose share of exact exchange changes smoothly with the distance between electrons, from one value to another, and is half-way at 1.3 Å. That distance, set by a range parameter of 0.2 per bohr, is held fixed. Quantum ESPRESSO and Wannier90 tuned the share, and our DFT code gave the bands.", "None of the solids behind this hybrid's stated error has an element beyond Ba, so its error here may be larger."], "caution": "Some of these results are doubtful; see the notes after them.", "structure": {"origin_choice": 2, "cell": {"a": 10.629}, "sites": [["Sn", "16c", 0, 0, 0], ["Ta", "16d", 0.5, 0.5, 0.5], ["O", "8a", 0.125, 0.125, 0.125], ["O", "48f", 0.4377, 0.125, 0.125]], "relaxed_in": "r²SCAN", "starting_structure": "a calculated one from the Materials Project"}, "values": {"band_gap_by_the_optimally_tuned_hybrid_in_eV": 2.88, "excess_of_the_least_direct_gap_over_the_band_gap_by_the_optimally_tuned_hybrid_in_eV": 0.03, "tuned_share_of_exact_exchange_at_short_range_in_%": 41.6, "spread_of_the_Wannier_function_that_it's_tuned_on_in_Å²": 2.29}, "notes_on_the_results": {"notes": ["At long range the share is 14.1%, the inverse of the electronic permittivity, which by perturbation theory in r²SCAN is 7.07.", "The share at short range was tuned on a Wannier function of the topmost isolated valence bands (23 per formula unit). Of the functions nearest to Sn, which make up 52% of the levels near the valence top, it had the highest mean level in a first trial. Its centre is at Sn, and its spread is 2.29 Å². The functions nearest to O make up 48%, and tuning on one of them could move the gap by a few tenths of an eV or more.", "In exact theory, taking an electron out of the highest filled level costs just that level's depth. A solid's bands are too spread out to show whether a hybrid obeys this, so it is asked of the function. In a cell of 88 atoms, with 0.27 eV added for the hole's periodic images, taking the electron out cost 0.29 eV more than the depth at a share of 26%, and 0.03 eV more than the depth at a share of 40%. A straight line through those gives the tuned share, 41.6%. An error of a tenth in the images' term would move that by 1.5 points.", "Band gap in the tuned hybrid, with spin–orbit coupling: 2.88 eV, indirect, from L to Γ. The least direct gap is 2.91 eV, at L. Without the coupling the band gap is 2.93 eV."]}, "run_times": {"this_calculation": ["Our DFT code, r²SCAN DFPT permittivity and Born charges with their ground state (22 atoms, 4×4×4 k-mesh, further k-points of its own for the field's response): 15 s on 16 vCPUs (AMD EPYC).", "pydefect, image-charge correction: 2 s on 4 vCPUs (AMD EPYC).", "Our DFT code, PBE-based global hybrid single point with band energies (22 atoms, 3×3×3 k-mesh, bands at 3 k-points): 2.6 min on 16 vCPUs (AMD EPYC).", "Our DFT code, range-separated hybrid single point (22 atoms, 3×3×3 k-mesh): 56 s on 16 vCPUs (AMD EPYC).", "Our DFT code, r²SCAN+SOC single point with band energies (22 atoms, 3×3×3 k-mesh, with a search for the band edges over many further k-points): 7 s on 16 vCPUs (AMD EPYC).", "Our DFT code, PBE-based global hybrid+SOC single point with band energies (22 atoms, 3×3×3 k-mesh, bands at 1 k-point): 1.9 min on 32 vCPUs (AMD EPYC)."]}}